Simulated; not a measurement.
{"formula": "Cr2MnIrN", "space_group": "Pmm2", "property": "electric field gradients and quadrupole couplings", "method": {"name": "r²SCAN", "program": "dft", "known_error": "These runs use the DFT code's usual PAW data, as the ground state did."}, "notes": ["The gradients are for atoms at rest. Vzz is the tensor's principal value of largest size. A coupling is the size of eQVzz/h, for the isotope's tabulated quadrupole moment Q (Stone, IAEA, INDC(NDS)-0833, 2021). A site's number counts its element's sites in the structure's order.", "Spin–orbit coupling is left out, which can move the gradients at and beside Ir. In our tests it moved some heavy elements' by next to nothing, and Bi's in Bi₂Se₃ by over half.", "The gradients are those of the magnetic state, whose order, uneven filling of the orbitals or slight distortion can give a site a gradient or an asymmetry that the structure's symmetry forbids. Where it makes a site's atoms differ, the largest is given. An NQR line leaves out the hyperfine field of that order, which would split it.", "The remaining notes are on the crystal's structure and ground state.", "A non-collinear magnetic order, of which none was calculated, may be lower.", "r²SCAN can give a metal moments that are too large, or that the real one lacks, and can choose the wrong order."], "caution": "Some of these results are doubtful; see the notes after them.", "structure": {"cell": {"a": 3.879, "b": 3.914, "c": 3.956}, "sites": [["Cr", "1a", 0, 0, 0], ["Cr", "1c", 0.5, 0, 0.4691], ["Mn", "1b", 0, 0.5, 0.5285], ["Ir", "1d", 0.5, 0.5, 0.9943], ["N", "1a", 0, 0, 0.5025]], "relaxed_in": "r²SCAN", "starting_structure": "a calculated one from the Alexandria database"}, "values": {"sites": {"Cr1": {"Vzz_1e21_V_per_m2": -4.81, "asymmetry": 0.17, "isotope": "53Cr", "quadrupole_coupling_size_MHz": 17.4, "highest_NQR_line_MHz": 8.77}, "Cr2": {"Vzz_1e21_V_per_m2": -5.6, "asymmetry": 0.02, "isotope": "53Cr", "quadrupole_coupling_size_MHz": 20.3, "highest_NQR_line_MHz": 10.2}, "Mn": {"Vzz_1e21_V_per_m2": -4.13, "asymmetry": 0.1, "isotope": "55Mn", "quadrupole_coupling_size_MHz": 33.0, "highest_NQR_line_MHz": 9.87}, "Ir": {"Vzz_1e21_V_per_m2": 4.1, "asymmetry": 0.44, "Vzz_axis": "along a", "isotope": "191Ir", "quadrupole_coupling_size_MHz": 80.8, "highest_NQR_line_MHz": 41.7}, "N": {"Vzz_1e21_V_per_m2": -1.45, "asymmetry": 0.95, "isotope": "14N", "quadrupole_coupling_size_MHz": 0.715, "highest_NQR_line_MHz": 0.705}}}, "ground_state": {"method": "r²SCAN", "program": "dft", "energy_above_hull_meV_per_atom": 132, "magnetic_order": "antiferromagnetic"}, "notes_on_the_results": {"notes": ["By Löwdin's projections in the DFT code, Ir's d orbitals hold 8.18 electrons, and dxy + dx²−y² − (dxz + dyz)/2 − dz² is −0.01, with z along the axis of Vzz. These counts move charge from anions to cations, so they compare only between sites with like neighbours, and to about 0.03 electron. A positive imbalance makes Vzz more positive, but uneven p orbitals, which aren't counted, often outweigh it.", "The gradient at Ir is less sure than the known error says.", "At Cr1, Cr2, Mn and N, a coarser mesh of k-points may change the gradient by up to a quarter, or by 0.04 × 10²¹ V/m² where it is small.", "Where the asymmetry is near 1, Vzz's sign and axis say little.", "The remaining notes are on the crystal's structure and ground state.", "The crystal's relaxation began in space group P4/mmm with 5 atoms in the primitive cell, and didn't keep that symmetry."]}, "run_times": {"this_property": ["r²SCAN single point with electric field gradients (10 atoms, 3,150 k-points, spin-polarised): 4.8 min on 16 vCPUs (Intel Xeon).", "r²SCAN single point with electric field gradients on a coarser k-mesh as a check (10 atoms, 1,568 k-points, spin-polarised): 2.0 min on 16 vCPUs (Intel Xeon).", "r²SCAN single point (10 atoms, 770 k-points, spin-polarised): 92 s on 16 vCPUs (AMD EPYC).", "Together these used 2.2 vCPU-hours."]}}